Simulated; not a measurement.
{"formula": "K2NaV5O14·5H2O", "space_group": "P-1", "property": "relaxed structure and formation energy", "method": {"name": "r²SCAN", "program": "dft", "known_error": "On oxides and halides in our tests, it missed measured formation enthalpies by 0.07 eV per atom and volumes by 1% on average. Its competing phases and elements may have used any of our builds. Put on one zero, their energies agreed within 0.13 meV per atom in nine of ten, but about one magnetic run in fifty ended in another state."}, "notes": ["The hull is built from a list of measured and predicted phases of these elements, in the same method. Most of those were relaxed by a learned potential and then loosely by DFT, which in a few left the potential's cell as it was.", "In our tests the cohesive energies of 22 transition metals missed by 0.4 eV per atom on average, and a compound carries its elements' errors in proportion.", "The formation energy leaves out zero-point energy, which matters with so much hydrogen.", "A label such as K1 counts that element's sites, in the structure's order.", "The formation energy is relative to bcc K, bcc Na, bcc V, O₂ molecules and H₂ molecules.", "In a chromate or an alkali metal's vanadate, the gap in r²SCAN can be too wide, as four were by 15 to 23% in our tests."], "caution": "Some of these results are doubtful; see the notes after them.", "values": {"formation_energy_eV_per_atom": -1.92, "energy_above_hull_meV_per_atom": 8, "cohesive_energy_eV_per_atom": 4.72, "band_gap_eV": 2.61, "gap_is_direct": true, "least_direct_gap_eV": 2.61, "density_g_per_cm3": 2.64, "volume_Å3_per_atom": 11.37, "magnetic_order": "none", "dimensions_of_bonding": 3, "is_polar": false, "nearest_neighbours_Å": {"O–H": 0.97, "V–O": 1.59, "Na–O": 2.31, "K–O": 2.74}, "neighbours": {"K1": "8 O at 2.79 to 3.15 Å", "K2": "8 O at 2.74 to 3.35 Å [2 more O at 3.78 to 3.80 Å]", "Na": "6 O at 2.31 to 2.47 Å [NaO₆ octahedron, angles 85 to 102°]", "V1, V3 and V4": "6 O (1 at 1.59 to 1.60, 4 at 1.80 to 2.03 and 1 at 2.28 to 2.39 Å) [VO₆ octahedron, uneven bonds, angles 73 to 106°]", "V2 and V5": "6 O at 1.62 to 2.24 Å [VO₆ octahedron, uneven bonds, angles 74 to 107°]", "O1, O13 and O19": "1 V at 1.59 to 1.62 Å and 1 K at 2.74 to 2.82 Å", "O2": "2 H at 0.97 and 0.98 Å (108° apart), 1 Na at 2.36 Å and 2 K at 2.95 and 3.15 Å", "O3, O4 and O12": "2 H at 0.97 to 0.98 Å (103 to 106° apart), 1 Na at 2.31 to 2.35 Å and 1 K at 2.76 to 2.90 Å", "O5 and O9": "2 V (1 at 1.68 to 1.71 and 1 at 1.98 to 2.03 Å) (110 to 114° apart) and 1 K at 2.80 to 3.10 Å", "O6": "2 V at 1.80 and 1.86 Å (116° apart)", "O7": "2 H at 0.97 and 0.98 Å (103° apart), 2 Na at 2.45 and 2.47 Å (Na–O–Na 86°) and 1 K at 3.06 Å", "O8": "2 V at 1.80 and 1.88 Å (116° apart) and 1 K at 2.84 Å", "O10 and O17": "1 H at 1.76 to 1.79 Å (bonded to another atom), 2 V at 1.79 to 1.89 Å (V–O–V 117°) and 1 K at 3.22 to 3.35 Å", "O11": "1 H at 1.80 Å (bonded to another atom) and 3 V (1 at 1.94, 1 at 1.99 and 1 at 2.00 Å)", "O14": "1 V at 1.59 Å", "O15": "3 V (1 at 1.89 and 2 at 2.01 Å) and 1 K at 2.85 Å", "O16": "6 V at 2.02 to 2.39 Å", "O18": "1 H at 1.80 Å (bonded to another atom), 2 V at 1.82 and 1.86 Å (V–O–V 117°) and 1 K at 2.97 Å", "H1, H3, H4, H5, H6, H7, H8 and H9": "1 O at 0.97 to 0.98 Å, facing 1 O at 1.76 to 1.91 Å (O–H···O 163 to 173°)", "H2 and H10": "1 O at 0.97 Å, facing 1 O at 2.05 to 2.14 Å (O–H···O 142 to 147°)"}, "shortest_distances_of_other_pairs_Å": {"V–V": 3.04, "Na–Na": 3.37, "K–Na": 3.61, "K–V": 3.72}, "lowest_mixture_of_other_formulas": [{"formula": "H2O", "space_group": "Cmc2_1", "share_of_atoms": 0.405, "formation_energy_eV_per_atom": -1.045, "structure_is_from": "the Materials Project"}, {"formula": "K3V5O14", "space_group": "P31m", "share_of_atoms": 0.297, "formation_energy_eV_per_atom": -2.544, "structure_is_from": "the Materials Project"}, {"formula": "NaV3O8", "space_group": "P2_1/m", "share_of_atoms": 0.162, "formation_energy_eV_per_atom": -2.503, "structure_is_from": "the Materials Project"}, {"formula": "KNaV2O6", "space_group": "C2/c", "share_of_atoms": 0.135, "formation_energy_eV_per_atom": -2.535, "structure_is_from": "the Materials Project"}], "energy_above_that_mixture_meV_per_atom": 8}, "measured": ["Measured at 298 K: a = 8.620 Å, b = 10.387 Å, c = 11.017 Å, α = 69.22°, β = 87.14° and γ = 66.12° (Lee and Joo, Acta Crystallographica E, 2003; COD 2202295). The relaxed volume is 0.4% larger. In the measured cell, the relaxed fractional coordinates put the farthest atom 0.65 Å from its measured place.", "Measured: volume 11.33 Å³/atom (298 K, diffraction).", "Measured: volume 11.23 Å³/atom (293 K, diffraction)."], "structure": {"cell": {"a": 8.655, "b": 10.466, "c": 11.11, "alpha": 70.38, "beta": 87.69, "gamma": 63.53}, "sites": [["K", "2i", 0.1928, 0.2211, 0.4809], ["K", "2i", 0.2268, 0.7873, 0.938], ["Na", "2i", 0.0791, 0.3356, 0.1281], ["V", "2i", 0.1616, 0.7955, 0.272], ["V", "2i", 0.3084, 0.5118, 0.5144], ["V", "2i", 0.3725, 0.7925, 0.4939], ["V", "2i", 0.4697, 0.2252, 0.7631], ["V", "2i", 0.4689, 0.4945, 0.2601], ["O", "2i", 0.0307, 0.0931, 0.802], ["O", "2i", 0.0363, 0.8026, 0.7152], ["O", "2i", 0.031, 0.4891, 0.2493], ["O", "2i", 0.1067, 0.171, 0.0233], ["O", "2i", 0.1184, 0.6444, 0.4213], ["O", "2i", 0.1678, 0.8786, 0.3946], ["O", "2i", 0.2137, 0.4862, 0.9891], ["O", "2i", 0.2447, 0.6357, 0.2064], ["O", "2i", 0.2631, 0.3886, 0.6388], ["O", "2i", 0.2966, 0.872, 0.1763], ["O", "2i", 0.3166, 0.6325, 0.6114], ["O", "2i", 0.3459, 0.1749, 0.2632], ["O", "2i", 0.3382, 0.9, 0.5768], ["O", "2i", 0.3854, 0.1335, 0.8619], ["O", "2i", 0.3946, 0.3825, 0.4176], ["O", "2i", 0.431, 0.6196, 0.3957], ["O", "2i", 0.4422, 0.3806, 0.8248], ["O", "2i", 0.4827, 0.8607, 0.3643], ["O", "2i", 0.4987, 0.6137, 0.824], ["H", "2i", 0.0154, 0.0881, 0.3331], ["H", "2i", 0.1599, 0.1808, 0.9447], ["H", "2i", 0.0736, 0.4554, 0.7171], ["H", "2i", 0.0976, 0.5458, 0.2372], ["H", "2i", 0.1344, 0.7525, 0.673], ["H", "2i", 0.1828, 0.066, 0.0788], ["H", "2i", 0.2849, 0.4446, 0.9278], ["H", "2i", 0.3001, 0.456, 0.0599], ["H", "2i", 0.4045, 0.0635, 0.293], ["H", "2i", 0.4373, 0.2036, 0.2651]], "relaxed_in": "r²SCAN", "before_relaxation": {"source": "a calculated one from the Materials Project", "space_group": "P-1", "cell": {"a": 8.747, "b": 10.519, "c": 11.152, "alpha": 69.24, "beta": 87.26, "gamma": 65.64}, "sites": [["K", "2i", 0.186, 0.2111, 0.4897], ["K", "2i", 0.2657, 0.8203, 0.9188], ["Na", "2i", 0.0731, 0.3322, 0.128], ["V", "2i", 0.1689, 0.7897, 0.2758], ["V", "2i", 0.3135, 0.5006, 0.5191], ["V", "2i", 0.3766, 0.7867, 0.4999], ["V", "2i", 0.4724, 0.2071, 0.7676], ["V", "2i", 0.4721, 0.5056, 0.2536], ["O", "2i", 0.0258, 0.1086, 0.797], ["O", "2i", 0.0273, 0.8126, 0.6993], ["O", "2i", 0.0313, 0.4774, 0.2614], ["O", "2i", 0.0576, 0.1756, 0.0239], ["O", "2i", 0.1255, 0.6303, 0.4255], ["O", "2i", 0.1712, 0.869, 0.4024], ["O", "2i", 0.2024, 0.489, 0.9837], ["O", "2i", 0.2486, 0.6376, 0.2037], ["O", "2i", 0.2685, 0.3686, 0.6455], ["O", "2i", 0.2957, 0.8816, 0.175], ["O", "2i", 0.3183, 0.6192, 0.6191], ["O", "2i", 0.3388, 0.1837, 0.2564], ["O", "2i", 0.3407, 0.889, 0.59], ["O", "2i", 0.3949, 0.0996, 0.8674], ["O", "2i", 0.3979, 0.38, 0.4149], ["O", "2i", 0.4315, 0.6212, 0.396], ["O", "2i", 0.4438, 0.3592, 0.8351], ["O", "2i", 0.4787, 0.8704, 0.3663], ["O", "2i", 0.499, 0.5982, 0.8351], ["H", "2i", 0.0148, 0.0786, 0.3463], ["H", "2i", 0.0498, 0.1899, 0.9325], ["H", "2i", 0.0764, 0.4596, 0.7161], ["H", "2i", 0.1016, 0.5325, 0.2486], ["H", "2i", 0.1287, 0.7616, 0.6627], ["H", "2i", 0.1566, 0.079, 0.0645], ["H", "2i", 0.2776, 0.4376, 0.9302], ["H", "2i", 0.2809, 0.4857, 0.0456], ["H", "2i", 0.4015, 0.0734, 0.2882], ["H", "2i", 0.4205, 0.2225, 0.2639]]}}, "notes_on_the_results": {"notes": ["DFT reaches this structure both by itself and after a learned potential has taken the relaxation's first steps. No distortion of lower symmetry was looked for, except any that an order of spins or orbitals brings, so the crystal may be unstable against one.", "The crystal's relaxation moved far from the starting structure.", "Through its 6 O, Na shares an edge with 1 Na. Through their 6 O, V1 and V4 each share edges with 4 V, and a corner with 1 V (V–O–V 169 to 171°). Through its 6 O, V2 shares edges with 7 V, and corners with 2 V (V–O–V 169 to 171°). Through their 6 O, V3 and V5 each share edges with 5 V, and a corner with 1 V (V–O–V 168°). That count leaves out K.", "No moments survive from a start with parallel spins.", "The band gap is direct, at Γ. The conduction bands are as low at the zone-boundary point k = (0, 0, 0.5), to within 0.01 eV. Here k is in the reciprocal axes of the conventional cell."]}, "run_times": {"relaxation_and_ground_state": ["The learned potential PET-OMat, first guess at the structure, which DFT may not use (74 atoms): 47 s on 4 vCPUs (AMD EPYC).", "r²SCAN single point, 3 runs (74 atoms): from 26 s (12 k-points, spin-polarised) to 38 s (60 k-points) on 16 vCPUs (AMD EPYC), summing to 95 s.", "r²SCAN relaxation, 2 runs (74 atoms, 9 steps): 27 s (12 k-points) and 40 s (8 k-points) on 16 vCPUs (AMD EPYC).", "r²SCAN single point with band energies, 2 runs (74 atoms, 18 k-points): 21 s (bands at 15 k-points) and 30 s (bands at 37 k-points) on 16 vCPUs (AMD EPYC).", "Together these used 60 vCPU-minutes."]}}